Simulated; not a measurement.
{"formula": "Hf5Al3N", "space_group": "P6_3/mcm", "property": "surface energy and work function", "of": {"face": "(0 0 0 1)", "terminations": ["Hf2N, with Hf3Al3 at 1.41 Å beneath it as cut", "Hf3Al3, with Hf2N at 1.41 Å beneath it as cut"]}, "method": {"name": "r²SCAN on a slab", "program": "dft", "known_error": "In our r²SCAN tests, work functions were 0.2 eV too low on average and up to 0.7 (37 faces of 16 crystals), and five elements' mean surface energies within 21% of measurement; compounds' are untested."}, "notes": ["The surface stress is rough: in our test on one face of a metal, it went from 0.8 to 1.9 N/m with the mesh and the thickness.", "The cut breaks 24.9 Hf–Hf (2.83 to 3.51 Å), 21.4 Hf–Al (2.83 to 3.17 Å), 5.3 Al–Al (3.22 Å) and 5.3 Hf–N (2.30 Å) bonds per nm², for the two new faces together.", "The slab's two sides differ, so its energy and stress are their means, and any pair of numbers is in the order of the terminations.", "The slab is bare and stoichiometric. A learned potential (PET-OMat) chose its cut and starting positions, from which r²SCAN relaxed it, with its middle held. A reconstruction may have been missed, and no other thickness was tried.", "The values leave out spin–orbit coupling."], "structure": {"cell": {"a": 8.053, "c": 5.651}, "sites": [["Hf", "4d", "1/3", "2/3", 0], ["Hf", "6g", 0.225, 0, 0.25], ["Al", "6g", 0.5962, 0, 0.25], ["N", "2b", 0, 0, 0]], "relaxed_in": "r²SCAN", "starting_structure": "a calculated one from the Materials Project", "slab": {"atoms": 36, "thickness_A": 11.3, "surface_cell": {"a": 8.05, "b": 8.05, "gamma": 120.0}}}, "values": {"mean_surface_energy_J_per_m2": 2.24, "work_function_eV": [3.05, 4.51], "mean_tensile_surface_stress_averaged_over_directions_N_per_m": 0.9, "outer_atoms_move_out_from_slab_middle_A": [{"Hf": 0.0, "N": -0.34}, {"Hf": -0.27, "Al": 0.09}]}, "ground_state": {"method": "r²SCAN", "program": "dft", "energy_above_hull_meV_per_atom": 50, "magnetic_order": "none"}, "notes_on_the_results": {"notes": ["Another cut of this face gives 2.11 J/m², as the mean of its two sides.", "Another cut of this face gives 2.12 J/m²."]}, "run_times": {"this_property": ["The learned potential PET-OMat, first guess at the structure, which DFT may not use (18 atoms): 7 s on 4 vCPUs (AMD EPYC).", "The learned potential PET-OMat, screening and relaxations of candidate slabs, 4 runs (at most 112 atoms): from 95 s (1 face) to 4.1 min (12 faces) on 16 vCPUs (AMD EPYC), summing to 9.3 min.", "r²SCAN relaxation in a fixed cell, 6 runs (cell with vacuum): from 27 s (36 atoms, 25 k-points, 5 steps) to 8.5 min (108 atoms, 15 k-points, 7 steps) on 16 vCPUs (AMD EPYC), summing to 17 min.", "r²SCAN single point, 11 runs: from 12 s (18 atoms, 588 k-points) to 7.7 min (108 atoms, 28 k-points, cell with vacuum) on 16 vCPUs (AMD EPYC), summing to 21 min.", "Together these used 13 vCPU-hours.", "These runs were for 6 cuts of its faces together."]}}